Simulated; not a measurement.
{"property": "hyperfine couplings of a paramagnetic defect, as ESR and ENDOR would see them", "host": "α-quartz SiO₂", "formula": "SiO2", "defect": "Ge on a site of Si next to P on a site of Si", "symbol": "Ge_Si–P_Si", "charge": 0, "spin_S": "1/2", "method": "Every coupling is calculated by DFT, and not measured, in the plane-wave PAW program VASP 6.6.1 (a patched build), with the tensors as in Szász, Hornos, Marsman and Gali (Phys. Rev. B 88, 075202). Each is under its method's name: the screened hybrid HSE06; DD-PBE0, an unscreened hybrid with a share of 1/ε∞ = 0.417 of exact exchange (with ε∞ from r²SCAN in our DFT code); the meta-GGA r²SCAN; or the GGA PBEsol. With less exact exchange a trapped carrier tends to spread further. The cell has 144 sites, on r²SCAN's lattice from our DFT code, with the Γ point alone, a cutoff of 400 eV and the PAW files Ge_d_GW, O, P_GW and Si_GW. The starting structure and the spin came from an earlier search over sites, shapes and spins, in r²SCAN and HSE06 in our DFT code. HSE06 relaxed it at that spin, aiming at forces under 0.05 eV/Å. Each method was then made self-consistent at that one structure and spin, from HSE06's orbitals. The contact term includes VASP's perturbative term for the core's polarisation at O, which VASP finds with a GGA's potential in every method. It leaves out the frozen core's polarisation at Ge, P and Si. The calculation is scalar-relativistic, with no spin–orbit coupling, and so has no g shift and no orbital term. It has no vibrations either. Nuclear spins, moments and abundances are from EasySpin's table, after Stone (IAEA INDC(NDS)-0658 and 0650).", "lab_check": "For nuclei other than transition-metal guests' own, the method passed its check against 73 measured couplings of 45 centres: HSE06's median error in a coupling's size was 7%, with 65 within 30%. DD-PBE0's was 7%, r²SCAN's 10% and PBEsol's 19%. HSE06's median error in 16 measured quadrupole couplings' sizes was 8%, and 58 of 71 centres had the point group of their source's model. Signs weren't checked, and many of the measured values were read from abstracts or from others' tables. Another 8 measured centres have no finished calculation.", "known_error": "In tests in HSE06 on a few centres, the largest coupling of the atom with the most spin changed by up to 7% in a cell twice as large (5 centres, in SiC, AlN, Si₃N₄ and HfO₂), by up to 3% with a higher cutoff and finer grids (9 centres), and by under 1% when relaxed further (10). In the first two of those tests, weaker couplings changed by up to 11% and 6%. All of those were at the Γ point. For five more centres in smaller cells of InGaZnO₄, In₂O₃ and ZnO, three of them at a mean-value point, the higher cutoff and finer grids changed none by over 4%. In narrower gaps the spin reaches further, and the errors are larger: for Se⁺ in Si, in PBEsol, 512 sites on a mesh changed the nearest Si's coupling by about 20%, and a weaker one by over a factor of two. Each PAW file was tested on a few small radicals or free ions, against all-electron X2C in PySCF in the same functional, with the coupling's operator by our own code. Each isotope below has VASP's error in a for the worst test with s-like spin, and for the worst with pure p or d spin, whose a comes from polarisation alone, where there was such a test. Those errors are percentages of the all-electron HSE06 value, and a positive one lies on the side away from zero. With p or d spin, much of r²SCAN's and PBEsol's difference from HSE06 in a is this error in the core's treatment, so b and the atoms' spins compare the functionals more fairly. The field gradients weren't tested in that way. Quadrupole couplings of B, Zn, Ga, Ge and In may be somewhat off. Searching 61 defects again, with three times the random moves, found a lower state at 7 of their 183 stable charges (4%).", "definitions": "Couplings are for H = S·A·I, with the state's whole spin S, and include the sign of the isotope's magnetic moment. The isotropic part a is the contact term. The axial part b is half of the dipolar principal value of largest size, so an axial tensor has a + 2b along its axis and a − b across it. At g = 2, 28.0 MHz splits a line by 1 mT. Vzz is the electric field gradient's principal value of largest size, and η is |Vxx − Vyy|/|Vzz|. In the methods other than HSE06, b and Vzz are from the principal values whose axes lie nearest to HSE06's. An atom's spin is the net spin, in electrons, of all the space that is nearer to it than to any other atom, so a vacancy's is shared among its neighbours. The parts by angular momentum are those within its PAW sphere, which misses much of a diffuse orbital and can take in some of a neighbour's. Places are in Å from the defect's middle. They and the axes are in the Cartesian frame of the primitive cell below. A small v is a vacancy.", "notes": ["In the search this charge was never the lowest, at any Fermi level in the gap, so it would be seen only out of equilibrium, as after light or irradiation."], "structure_in_HSE06": {"in_words": "One Ge lies on a 4-fold site of Si, with 4 O at 1.78 to 2.12 Å. One P lies on a 4-fold site of Si, with 4 O at 1.49 to 1.55 Å. Those two atoms are 3.17 Å apart.", "atoms_as_element_x_y_z_spin": ["Ge -1.19 0.01 -1.04 0.50", "P 1.19 -0.01 1.04 0.01", "O 0.28 0.85 0.23 0.15", "O 1.54 0.74 2.35 0.01", "O 0.62 -1.37 1.50 0.00", "O 2.51 -0.39 0.30 0.00", "O -1.90 1.55 -1.56 0.05", "O -2.30 -0.48 0.27 0.04", "O -1.59 -1.20 -2.35 0.18"]}, "spin_on_all_atoms_by_element": {"HSE06": {"Ge": 0.49, "O": 0.48, "P": 0.01, "Si": 0.01}, "DD-PBE0": {"Ge": 0.51, "O": 0.47, "P": 0.01, "Si": 0.01}, "r²SCAN": {"Ge": 0.49, "O": 0.49, "P": 0.01, "Si": 0.01}, "PBEsol": {"Ge": 0.46, "O": 0.51, "P": 0.01, "Si": 0.02}}, "isotopes": {"⁷³Ge": {"I": "9/2", "γ/2π_MHz/T": -1.49, "Q_barn": -0.19, "natural_abundance_percent": 7.73, "tests_on_radicals": {"with s-like spin": {"all_electron_a_in_HSE06_MHz": -209, "VASP's_error_percent": {"HSE06": -3, "r²SCAN": -4, "PBEsol": 0}}, "with pure p spin": {"all_electron_a_in_HSE06_MHz": -60.2, "VASP's_error_percent": {"HSE06": -12, "r²SCAN": -18, "PBEsol": 1}}, "VASP's_error_in_b_in_HSE06_percent": -1}}, "³¹P": {"I": "1/2", "γ/2π_MHz/T": 17.251, "natural_abundance_percent": 100.0, "tests_on_radicals": {"with s-like spin": {"all_electron_a_in_HSE06_MHz": 1159, "VASP's_error_percent": {"HSE06": 2, "r²SCAN": -4, "PBEsol": 3}}, "with pure p spin": {"all_electron_a_in_HSE06_MHz": 131, "VASP's_error_percent": {"HSE06": 14, "r²SCAN": -21, "PBEsol": 31}}, "VASP's_error_in_b_in_HSE06_percent": -1}}, "¹⁷O": {"I": "5/2", "γ/2π_MHz/T": -5.774, "Q_barn": -0.0256, "natural_abundance_percent": 0.038, "tests_on_radicals": {"with s-like spin": {"all_electron_a_in_HSE06_MHz": -275, "VASP's_error_percent": {"HSE06": 3, "r²SCAN": 15, "PBEsol": 6}}, "with pure p spin": {"all_electron_a_in_HSE06_MHz": -58.8, "VASP's_error_percent": {"HSE06": 5, "r²SCAN": 69, "PBEsol": 19}}, "VASP's_error_in_b_in_HSE06_percent": 2}}, "²⁹Si": {"I": "1/2", "γ/2π_MHz/T": -8.465, "natural_abundance_percent": 4.6832, "tests_on_radicals": {"with s-like spin": {"all_electron_a_in_HSE06_MHz": -416, "VASP's_error_percent": {"HSE06": 1, "r²SCAN": -5, "PBEsol": 2}}, "with pure p spin": {"all_electron_a_in_HSE06_MHz": -145, "VASP's_error_percent": {"HSE06": 3, "r²SCAN": -15, "PBEsol": 8}}, "VASP's_error_in_b_in_HSE06_percent": -1}}}, "about_the_shells": "No symmetry was imposed on the runs. The approximate point group has those of the crystal's operations that keep the nearby atoms within 0.07 Å (0.2 Å in a flexible network, if its bonds match), and the main spins and their couplings within 15%, in HSE06 or on a mesh if one was run. Spins and tensors are averaged over it, since the supercell and its k-point often have less symmetry than the defect. Where they split like nuclei by more than that, the group found is too low. A shell is the nuclei of one element that lie about as far from the defect's middle and whose principal values match within about 5% of the largest, by symmetry or by chance. Its values are their mean, and its place, neighbours and axis are those of one of them. Only the defect's own atoms, those with the most spin and the most strongly coupled are given, and none that lies nearly as close to the defect's image in the next cell. The values are for one frozen structure, whose spin can be gathered on fewer atoms than ESR finds. A real centre that hops or tunnels between like distortions shows their average, and one on another of the host's sites may differ.", "approximate_point_group": "C1", "shells": [{"nucleus": "⁷³Ge", "count": 1, "role": "the defect's own and the one with the most spin in HSE06", "place_Å": "-1.19 0.01 -1.04", "neighbours": "4 O at 1.78 to 2.12 Å", "spin_on_each_atom": {"HSE06": 0.495, "DD-PBE0": 0.511, "r²SCAN": 0.487, "PBEsol": 0.456}, "spin_in_its_sphere_in_HSE06": {"s": 0.24, "p": 0.129, "d": 0.006}, "isotropic_a_MHz": {"HSE06": -878, "DD-PBE0": -897, "r²SCAN": -866, "PBEsol": -834}, "axial_b_MHz": {"HSE06": -15.6, "DD-PBE0": -16.9, "r²SCAN": -15.1, "PBEsol": -13.1}, "principal_values_in_HSE06_MHz": [-909, -863, -861], "axis_of_b_in_HSE06": "0.99 -0.16 0.04", "quadrupole_coupling_eQVzz/h_MHz": {"HSE06": 39.3, "DD-PBE0": 43.5, "r²SCAN": 39.0, "PBEsol": 31.7}, "η_in_HSE06": 0.21}, {"nucleus": "³¹P", "count": 1, "role": "the defect's own", "place_Å": "1.19 -0.01 1.04", "from_the_nearest_atom_with_the_most_spin_Å": 3.17, "neighbours": "4 O at 1.49 to 1.55 Å", "spin_on_each_atom": {"HSE06": 0.008, "DD-PBE0": 0.006, "r²SCAN": 0.009, "PBEsol": 0.012}, "spin_in_its_sphere_in_HSE06": {"p": 0.003, "d": 0.004}, "isotropic_a_MHz": {"HSE06": 8.15, "DD-PBE0": 0.17, "r²SCAN": 11.2, "PBEsol": 20.6}, "axial_b_MHz": {"HSE06": 5.04, "DD-PBE0": 4.68, "r²SCAN": 5.43, "PBEsol": 5.61}, "principal_values_in_HSE06_MHz": [18.2, 3.97, 2.25], "axis_of_b_in_HSE06": "-0.11 0.99 -0.07"}, {"nucleus": "¹⁷O", "count": 1, "place_Å": "0.28 0.85 0.23", "from_the_nearest_atom_with_the_most_spin_Å": 2.12, "neighbours": "1 P at 1.49 Å and 1 Ge at 2.12 Å", "spin_on_each_atom": {"HSE06": 0.149, "DD-PBE0": 0.148, "r²SCAN": 0.151, "PBEsol": 0.152}, "spin_in_its_sphere_in_HSE06": {"s": 0.019, "p": 0.1}, "isotropic_a_MHz": {"HSE06": -176, "DD-PBE0": -183, "r²SCAN": -182, "PBEsol": -168}, "core's_part_of_a_in_HSE06_MHz": 14.7, "axial_b_MHz": {"HSE06": -20.9, "DD-PBE0": -21.0, "r²SCAN": -21.5, "PBEsol": -20.6}, "principal_values_in_HSE06_MHz": [-218, -155, -155], "axis_of_b_in_HSE06": "0.41 0.59 0.69", "quadrupole_coupling_eQVzz/h_MHz": {"HSE06": -5.12, "DD-PBE0": -5.26, "r²SCAN": -4.95, "PBEsol": -4.76}, "η_in_HSE06": 0.56}, {"nucleus": "¹⁷O", "count": 1, "place_Å": "-1.59 -1.20 -2.35", "from_the_nearest_atom_with_the_most_spin_Å": 1.83, "neighbours": "1 Si at 1.61 Å and 1 Ge at 1.83 Å", "spin_on_each_atom": {"HSE06": 0.178, "DD-PBE0": 0.177, "r²SCAN": 0.181, "PBEsol": 0.18}, "spin_in_its_sphere_in_HSE06": {"s": 0.011, "p": 0.147}, "isotropic_a_MHz": {"HSE06": -92.4, "DD-PBE0": -98.7, "r²SCAN": -99.7, "PBEsol": -85.3}, "core's_part_of_a_in_HSE06_MHz": 24.7, "axial_b_MHz": {"HSE06": -30.9, "DD-PBE0": -31.2, "r²SCAN": -31.5, "PBEsol": -29.7}, "principal_values_in_HSE06_MHz": [-154, -61.9, -61.1], "axis_of_b_in_HSE06": "0.60 0.51 0.61", "quadrupole_coupling_eQVzz/h_MHz": {"HSE06": -4.37, "DD-PBE0": -4.45, "r²SCAN": -4.14, "PBEsol": -4.18}, "η_in_HSE06": 0.99}, {"nucleus": "¹⁷O", "count": 1, "place_Å": "-2.30 -0.48 0.27", "from_the_nearest_atom_with_the_most_spin_Å": 1.78, "neighbours": "1 Si at 1.60 Å and 1 Ge at 1.78 Å", "spin_on_each_atom": {"HSE06": 0.039, "DD-PBE0": 0.037, "r²SCAN": 0.038, "PBEsol": 0.043}, "spin_in_its_sphere_in_HSE06": {"s": 0.009, "p": 0.025}, "isotropic_a_MHz": {"HSE06": -78.8, "DD-PBE0": -76.0, "r²SCAN": -79.5, "PBEsol": -84.9}, "core's_part_of_a_in_HSE06_MHz": 2.75, "axial_b_MHz": {"HSE06": -5.68, "DD-PBE0": -5.51, "r²SCAN": -5.71, "PBEsol": -5.9}, "principal_values_in_HSE06_MHz": [-90.1, -73.2, -73.0], "axis_of_b_in_HSE06": "0.83 0.16 -0.53", "quadrupole_coupling_eQVzz/h_MHz": {"HSE06": -6.32, "DD-PBE0": -6.39, "r²SCAN": -6.08, "PBEsol": -6.07}, "η_in_HSE06": 0.29}, {"nucleus": "¹⁷O", "count": 1, "place_Å": "-1.90 1.55 -1.56", "from_the_nearest_atom_with_the_most_spin_Å": 1.78, "neighbours": "1 Si at 1.60 Å and 1 Ge at 1.78 Å", "spin_on_each_atom": {"HSE06": 0.046, "DD-PBE0": 0.044, "r²SCAN": 0.046, "PBEsol": 0.051}, "spin_in_its_sphere_in_HSE06": {"s": 0.007, "p": 0.033}, "isotropic_a_MHz": {"HSE06": -66.7, "DD-PBE0": -65.0, "r²SCAN": -67.4, "PBEsol": -70.3}, "core's_part_of_a_in_HSE06_MHz": 4.61, "axial_b_MHz": {"HSE06": -7.55, "DD-PBE0": -7.32, "r²SCAN": -7.66, "PBEsol": -7.81}, "principal_values_in_HSE06_MHz": [-81.8, -59.2, -59.1], "axis_of_b_in_HSE06": "0.72 -0.69 0.04", "quadrupole_coupling_eQVzz/h_MHz": {"HSE06": -6.11, "DD-PBE0": -6.2, "r²SCAN": -5.86, "PBEsol": -5.87}, "η_in_HSE06": 0.31}, {"nucleus": "²⁹Si", "count": 1, "place_Å": "-3.75 -0.18 0.86", "from_the_nearest_atom_with_the_most_spin_Å": 3.19, "neighbours": "4 O at 1.60 to 1.62 Å", "spin_on_each_atom": {"HSE06": 0.007, "DD-PBE0": 0.006, "r²SCAN": 0.007, "PBEsol": 0.008}, "spin_in_its_sphere_in_HSE06": {"s": 0.003, "p": 0.004, "d": 0.001}, "isotropic_a_MHz": {"HSE06": -31.6, "DD-PBE0": -28.6, "r²SCAN": -32.5, "PBEsol": -37.4}, "axial_b_MHz": {"HSE06": -1.76, "DD-PBE0": -1.71, "r²SCAN": -1.74, "PBEsol": -1.83}, "principal_values_in_HSE06_MHz": [-35.1, -29.8, -29.8], "axis_of_b_in_HSE06": "0.90 -0.29 -0.34"}, {"nucleus": "²⁹Si", "count": 1, "place_Å": "-2.83 2.10 -2.74", "from_the_nearest_atom_with_the_most_spin_Å": 3.15, "neighbours": "4 O at 1.60 to 1.62 Å", "spin_on_each_atom": {"HSE06": 0.005, "DD-PBE0": 0.004, "r²SCAN": 0.005, "PBEsol": 0.006}, "spin_in_its_sphere_in_HSE06": {"s": 0.002, "p": 0.002, "d": 0.001}, "isotropic_a_MHz": {"HSE06": -15.7, "DD-PBE0": -13.6, "r²SCAN": -15.8, "PBEsol": -19.6}, "axial_b_MHz": {"HSE06": -1.21, "DD-PBE0": -1.15, "r²SCAN": -1.18, "PBEsol": -1.28}, "principal_values_in_HSE06_MHz": [-18.1, -14.6, -14.4], "axis_of_b_in_HSE06": "0.39 -0.18 0.91"}], "agreement_between_methods": {"about": "Each is against HSE06. The overlap is 1 − Σ|s − s′|/Σ(|s| + |s′|) over all atoms, and is 1 where their spins are the same. The counts and the mean are over the shells above that have a principal value of 5 MHz or more in HSE06, and the mean is of the changes' sizes, in the principal value whose axis lies nearest to that of HSE06's largest.", "DD-PBE0": {"overlap_of_the_atoms'_spins": 0.98, "shells_with_the_same_sign_of_a": "8 of 8", "same_strongest_shell": true, "mean_change_in_the_largest_principal_value_percent": 11}, "r²SCAN": {"overlap_of_the_atoms'_spins": 0.99, "shells_with_the_same_sign_of_a": "8 of 8", "same_strongest_shell": true, "mean_change_in_the_largest_principal_value_percent": 4}, "PBEsol": {"overlap_of_the_atoms'_spins": 0.96, "shells_with_the_same_sign_of_a": "8 of 8", "same_strongest_shell": true, "mean_change_in_the_largest_principal_value_percent": 18}}, "host_crystal": {"space_group": "P3_221", "primitive_cell_Å": ["4.9192 0.0000 0.0000", "-2.4596 4.2602 0.0000", "0.0000 0.0000 5.4160"], "supercell_matrix": [[-2, 1, 0], [-2, -3, 0], [2, 1, 2]], "nearest_image_Å": 13}, "run_times": ["a rough start in PBEsol or PBEsol+U, an HSE06 relaxation, and the couplings in HSE06 and then in the three other methods, in VASP (144 atoms): 6,247 s on 16 vCPUs (AMD EPYC)."]}